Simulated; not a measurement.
{"formula": "Sr2ZnRhO6", "space_group": "I4/m", "property": "relaxed structure and formation energy", "method": {"name": "r²SCAN", "program": "dft", "known_error": "On oxides and halides in our tests, it missed measured formation enthalpies by 0.07 eV per atom and volumes by 1% on average. Its competing phases and elements may have used any of our builds. Put on one zero, their energies agreed within 0.13 meV per atom in nine of ten, but about one magnetic run in fifty ended in another state."}, "notes": ["A learned potential took the relaxation's first steps, and DFT finished it. No distortion of lower symmetry was looked for, except any that an order of spins or orbitals brings, so the crystal may be unstable against one.", "The hull is built from a list of measured and predicted phases of these elements, in the same method. Most of those were relaxed by a learned potential and then loosely by DFT, which in a few left the potential's cell as it was.", "In our tests the cohesive energies of 22 transition metals missed by 0.4 eV per atom on average, and a compound carries its elements' errors in proportion.", "A label such as O1 counts that element's sites, in the structure's order.", "The formation energy is relative to fcc Sr (ferromagnetic in r²SCAN, unlike the real metal; the moments lower that metal by about 8 meV per Sr atom), hcp Zn, fcc Rh and O₂ molecules.", "Our list of phases has no other structure of this formula, so none was compared.", "Its gap is called direct or indirect in the zone of the magnetic cell, which is twice as large as the crystal's primitive cell and folds its bands.", "The calculation leaves out spin–orbit coupling, which is strong on Rh, and can change or remove the moments, and with them the order and any gap.", "r²SCAN can choose the wrong magnetic order, or give one to a crystal that really has none."], "caution": "Some of these results are doubtful; see the notes after them.", "structure": {"cell": {"a": 5.521, "c": 8.014}, "sites": [["Sr", "4d", 0, 0.5, 0.25], ["Zn", "2a", 0, 0, 0], ["Rh", "2b", 0, 0, 0.5], ["O", "4e", 0, 0, 0.2591], ["O", "8h", 0.2153, 0.2998, 0]], "relaxed_in": "r²SCAN", "before_relaxation": {"source": "a calculated one from the Open Quantum Materials Database", "space_group": "I4/m", "cell": {"a": 5.526, "c": 8.116}, "sites": [["Sr", "4d", 0, 0.5, 0.25], ["Zn", "2a", 0, 0, 0], ["Rh", "2b", 0, 0, 0.5], ["O", "4e", 0, 0, 0.2581], ["O", "8h", 0.2046, 0.3071, 0]]}}, "values": {"formation_energy_eV_per_atom": -1.901, "energy_above_hull_meV_per_atom": 0, "cohesive_energy_eV_per_atom": 4.66, "band_gap_eV": 0.47, "gap_is_direct": false, "least_direct_gap_eV": 0.57, "density_g_per_cm3": 5.97, "volume_Å3_per_atom": 12.22, "magnetic_order": "antiferromagnetic", "kind_of_order_is_decided_in_this_method": true, "net_moment_μB_per_formula_unit": 0.0, "dimensions_of_bonding": 3, "is_polar": false, "nearest_neighbours_Å": {"Rh–O": 1.92, "Zn–O": 2.04, "Sr–O": 2.58}, "neighbours": {"Sr": "12 O (4 at 2.58, 4 at 2.76 and 4 at 3.04 Å) [SrO₁₂ cuboctahedron]", "Zn": "6 O (4 at 2.04 and 2 at 2.08 Å) [ZnO₆ octahedron]", "Rh": "6 O (4 at 1.92 and 2 at 1.93 Å) [RhO₆ octahedron]", "O1": "1 Rh at 1.93 Å, 1 Zn at 2.08 Å (Rh–O–Zn 180°) and 4 Sr at 2.76 Å", "O2": "1 Rh at 1.92 Å, 1 Zn at 2.04 Å (Rh–O–Zn 161°) and 4 Sr (2 at 2.58 and 2 at 3.04 Å)"}, "shortest_distances_of_other_pairs_Å": {"Sr–Zn": 3.41, "Sr–Rh": 3.41, "Sr–Sr": 3.9, "Zn–Rh": 3.9}, "lowest_mixture_of_other_formulas": [{"formula": "SrRhO3", "space_group": "Cmcm", "share_of_atoms": 0.5, "formation_energy_eV_per_atom": -1.853, "structure_is_by_analogy": true}, {"formula": "SrO2", "space_group": "C2/c", "share_of_atoms": 0.3, "formation_energy_eV_per_atom": -2.097, "structure_is_from": "OQMD"}, {"formula": "ZnO", "space_group": "P6_3mc", "share_of_atoms": 0.2, "formation_energy_eV_per_atom": -1.636, "structure_is_from": "the Materials Project"}], "energy_above_that_mixture_meV_per_atom": -18}, "notes_on_the_results": {"notes": ["Through its 12 O, Sr shares faces with 6 Sr, 4 Zn and 4 Rh, and corners with 12 Sr. Through its 6 O, Zn shares faces with 8 Sr, and corners with 6 Rh. Through its 6 O, Rh shares faces with 8 Sr, and corners with 6 Zn.", "The SrO₂ in the mixture lies 9 meV per atom below a measured form, which is in space group I4/mmm (COD 1010114).", "Without a U, the gap in r²SCAN of a compound with moments on an open d shell can be several times too narrow."]}, "run_times": {"relaxation_and_ground_state": ["The learned potential PET-MAD, first guess at the structure, which DFT may not use (10 atoms): 14 s on 4 vCPUs (AMD EPYC).", "r²SCAN single point, 7 runs: from 7 s (10 atoms, 5×5×5 k-mesh, light settings) to 14 s (10 atoms, 300 k-points, spin-polarised) on 4 vCPUs (AMD EPYC), summing to 73 s.", "r²SCAN single point, 4 runs (spin-polarised): from 7 s (20 atoms, 64 k-points, light settings) to 11 s (10 atoms, 8×8×8 k-mesh) on 16 vCPUs (AMD EPYC), summing to 36 s.", "r²SCAN relaxation, 2 runs (spin-polarised): 9 s (10 atoms, 144 k-points, 6 steps) and 16 s (20 atoms, 150 k-points, 5 steps) on 16 vCPUs.", "r²SCAN single point with band energies, 3 runs (20 atoms, 150 k-points, spin-polarised): from 11 s (bands at 6 k-points) to 24 s (bands at 99 k-points) on 16 vCPUs (AMD EPYC), summing to 48 s.", "Together these used 35 vCPU-minutes."]}}